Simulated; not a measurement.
{"formula": "Ba2Ce(CO3)3F", "space_group": "P2_1/m", "property": "infrared spectrum", "method": {"name": "r²SCAN+U (U = 1 eV on Ce), from the harmonic vibrations at Γ and the Born charges, with those charges from Berry phases, and with the electronic permittivity in HSE06", "program": "dft", "known_error": "In our tests of r²SCAN on 200 measured infrared and Raman lines of 41 crystals, half of the frequencies were within 1.6% and nine in ten within 7%, soft ones worst, but no intensity was compared with a measurement; none of those tests was on a magnet."}, "notes": ["In our tests HSE06's electronic permittivity was 5% below the measured one in MnO, and 7 to 25% below PBEsol+U's in four oxides.", "By symmetry, the optical modes are 29Ag + 19Bg, seen in Raman spectra alone; and 18Au + 27Bu, seen in infrared spectra alone.", "Only a few kinds of bond are examined in naming a mode's motion, so it may also stretch others.", "The lines are at their harmonic, transverse frequencies. Stability away from Γ wasn't calculated. Intensities are areas, averaged over directions and for a mole of the formula as it's written. A relative one has the largest as 100, and is null where symmetry forbids the line. Brackets give the direction of the field that is absorbed. Only the main shares of the kinetic energy are given.", "The remaining notes are on the crystal's structure and ground state.", "In our tests on UO₂, CeO₂ and CeF₃, the gap in r²SCAN+U was about 1 to 3 eV too narrow (against the measured gaps in Chen and Kaltsoyannis, J. Phys. Chem. C 126, 11426, 2022; Lukens et al., Chemical Science, 2023; and Itoh et al., Journal of Luminescence, 2009).", "r²SCAN+U can choose the wrong magnetic order, or give one to a crystal that really has none."], "caution": "The crystal's structure or ground state is in some doubt; see the notes after the results.", "values": {"infrared_active_lines": 45, "strongest_line_cm-1": 1427, "its_intensity_km_per_mol": 3418, "total_intensity_km_per_mol": 11589, "highest_polar_longitudinal_frequency_cm-1": 1558, "lines": [{"frequency_cm-1": 55, "symmetry": "Ag", "relative_intensity": null, "raman_active": true, "kinetic_energy": "Ce 45%, Ba 25%, O 23%"}, {"frequency_cm-1": 61, "symmetry": "Bu (⊥ b)", "relative_intensity": 0, "raman_active": false, "kinetic_energy": "Ba 77%, O 16%"}, {"frequency_cm-1": 67, "symmetry": "Bg", "relative_intensity": null, "raman_active": true, "kinetic_energy": "Ba 42%, Ce 35%, O 18%"}, {"frequency_cm-1": 67, "symmetry": "Au (∥ b)", "relative_intensity": 0, "raman_active": false, "kinetic_energy": "Ba 89%"}, {"frequency_cm-1": 82, "symmetry": "Ag", "relative_intensity": null, "raman_active": true, "kinetic_energy": "Ba 75%, Ce 16%"}, {"frequency_cm-1": 82, "symmetry": "Bg", "relative_intensity": null, "raman_active": true, "kinetic_energy": "Ba 45%, Ce 30%, O 18%"}, {"frequency_cm-1": 84, "symmetry": "Bg", "relative_intensity": null, "raman_active": true, "kinetic_energy": "Ba 94%"}, {"frequency_cm-1": 97, "symmetry": "Au (∥ b)", "relative_intensity": 0, "raman_active": false, "kinetic_energy": "Ce 44%, Ba 43%"}, {"frequency_cm-1": 97, "symmetry": "Ag", "relative_intensity": null, "raman_active": true, "kinetic_energy": "Ba 76%"}, {"frequency_cm-1": 100, "symmetry": "Bu (⊥ b)", "relative_intensity": 0, "raman_active": false, "kinetic_energy": "Ba 73%"}, {"frequency_cm-1": 107, "symmetry": "Ag", "relative_intensity": null, "raman_active": true, "kinetic_energy": "Ba 47%, Ce 36%"}, {"frequency_cm-1": 111, "symmetry": "Bu (⊥ b)", "relative_intensity": 0, "raman_active": false, "kinetic_energy": "Ba 47%, Ce 41%"}, {"frequency_cm-1": 116, "symmetry": "Ag", "relative_intensity": null, "raman_active": true, "kinetic_energy": "Ba 75%"}, {"frequency_cm-1": 119, "symmetry": "Au (∥ b)", "relative_intensity": 1, "raman_active": false, "kinetic_energy": "O 87%", "motion": "turns CO₃ groups"}, {"frequency_cm-1": 122, "symmetry": "Bg", "relative_intensity": null, "raman_active": true, "kinetic_energy": "O 83%"}, {"frequency_cm-1": 129, "symmetry": "Ag", "relative_intensity": null, "raman_active": true, "kinetic_energy": "Ba 67%, Ce 21%"}, {"frequency_cm-1": 130, "symmetry": "Au (∥ b)", "relative_intensity": 2, "raman_active": false, "kinetic_energy": "O 69%, F 22%", "motion": "turns CO₃ groups"}, {"frequency_cm-1": 133, "symmetry": "Bu (⊥ b)", "relative_intensity": 3, "raman_active": false, "kinetic_energy": "Ba 53%, Ce 22%, O 21%"}, {"frequency_cm-1": 140, "symmetry": "Bg", "relative_intensity": null, "raman_active": true, "kinetic_energy": "O 91%", "motion": "turns CO₃ groups"}, {"frequency_cm-1": 145, "symmetry": "Au (∥ b)", "relative_intensity": 7, "raman_active": false, "kinetic_energy": "O 45%, F 41%"}, {"frequency_cm-1": 148, "symmetry": "Bu (⊥ b)", "relative_intensity": 3, "raman_active": false, "kinetic_energy": "O 68%"}, {"frequency_cm-1": 150, "symmetry": "Ag", "relative_intensity": null, "raman_active": true, "kinetic_energy": "O 68%", "motion": "shifts CO₃ groups"}, {"frequency_cm-1": 153, "symmetry": "Au (∥ b)", "relative_intensity": 0, "raman_active": false, "kinetic_energy": "O 88%", "motion": "turns CO₃ groups"}, {"frequency_cm-1": 153, "symmetry": "Bg", "relative_intensity": null, "raman_active": true, "kinetic_energy": "O 82%", "motion": "turns CO₃ groups"}, {"frequency_cm-1": 157, "symmetry": "Bg", "relative_intensity": null, "raman_active": true, "kinetic_energy": "O 67%, F 19%"}, {"frequency_cm-1": 158, "symmetry": "Au (∥ b)", "relative_intensity": 8, "raman_active": false, "kinetic_energy": "O 72%", "motion": "shifts CO₃ groups"}, {"frequency_cm-1": 160, "symmetry": "Ag", "relative_intensity": null, "raman_active": true, "kinetic_energy": "O 71%"}, {"frequency_cm-1": 166, "symmetry": "Au (∥ b)", "relative_intensity": 0, "raman_active": false, "kinetic_energy": "O 88%"}, {"frequency_cm-1": 167, "symmetry": "Bu (⊥ b)", "relative_intensity": 6, "raman_active": false, "kinetic_energy": "O 64%", "motion": "shifts CO₃ groups"}, {"frequency_cm-1": 168, "symmetry": "Bg", "relative_intensity": null, "raman_active": true, "kinetic_energy": "O 58%, F 24%"}, {"frequency_cm-1": 174, "symmetry": "Bu (⊥ b)", "relative_intensity": 11, "raman_active": false, "kinetic_energy": "O 49%, Ce 19%", "motion": "shifts CO₃ groups"}, {"frequency_cm-1": 178, "symmetry": "Bu (⊥ b)", "relative_intensity": 7, "raman_active": false, "kinetic_energy": "O 57%, F 17%", "motion": "shifts CO₃ groups"}, {"frequency_cm-1": 181, "symmetry": "Bg", "relative_intensity": null, "raman_active": true, "kinetic_energy": "O 82%"}, {"frequency_cm-1": 181, "symmetry": "Ag", "relative_intensity": null, "raman_active": true, "kinetic_energy": "O 58%, Ce 17%", "motion": "shifts CO₃ groups"}, {"frequency_cm-1": 182, "symmetry": "Au (∥ b)", "relative_intensity": 0, "raman_active": false, "kinetic_energy": "O 87%", "motion": "turns CO₃ groups"}, {"frequency_cm-1": 187, "symmetry": "Bg", "relative_intensity": null, "raman_active": true, "kinetic_energy": "O 94%", "motion": "turns CO₃ groups"}, {"frequency_cm-1": 188, "symmetry": "Ag", "relative_intensity": null, "raman_active": true, "kinetic_energy": "O 69%", "motion": "shifts CO₃ groups"}, {"frequency_cm-1": 202, "symmetry": "Bu (⊥ b)", "relative_intensity": 6, "raman_active": false, "kinetic_energy": "O 56%, Ce 27%"}, {"frequency_cm-1": 202, "symmetry": "Ag", "relative_intensity": null, "raman_active": true, "kinetic_energy": "O 70%", "motion": "shifts CO₃ groups"}, {"frequency_cm-1": 207, "symmetry": "Au (∥ b)", "relative_intensity": 3, "raman_active": false, "kinetic_energy": "O 75%, F 17%", "motion": "turns CO₃ groups"}, {"frequency_cm-1": 212, "symmetry": "Bg", "relative_intensity": null, "raman_active": true, "kinetic_energy": "O 83%, F 16%", "motion": "turns CO₃ groups"}, {"frequency_cm-1": 212, "symmetry": "Au (∥ b)", "relative_intensity": 0, "raman_active": false, "kinetic_energy": "O 98%", "motion": "turns CO₃ groups"}, {"frequency_cm-1": 214, "symmetry": "Bu (⊥ b)", "relative_intensity": 1, "raman_active": false, "kinetic_energy": "O 73%", "motion": "shifts CO₃ groups"}, {"frequency_cm-1": 217, "symmetry": "Ag", "relative_intensity": null, "raman_active": true, "kinetic_energy": "O 74%", "motion": "shifts CO₃ groups"}, {"frequency_cm-1": 222, "symmetry": "Au (∥ b)", "relative_intensity": 2, "raman_active": false, "kinetic_energy": "O 96%", "motion": "turns CO₃ groups"}, {"frequency_cm-1": 223, "symmetry": "Bg", "relative_intensity": null, "raman_active": true, "kinetic_energy": "O 67%, F 30%", "motion": "turns CO₃ groups"}, {"frequency_cm-1": 224, "symmetry": "Ag", "relative_intensity": null, "raman_active": true, "kinetic_energy": "F 48%, O 45%"}, {"frequency_cm-1": 235, "symmetry": "Bu (⊥ b)", "relative_intensity": 3, "raman_active": false, "kinetic_energy": "O 82%", "motion": "turns CO₃ groups"}, {"frequency_cm-1": 243, "symmetry": "Bu (⊥ b)", "relative_intensity": 2, "raman_active": false, "kinetic_energy": "O 59%, F 18%", "motion": "shifts CO₃ groups"}, {"frequency_cm-1": 253, "symmetry": "Ag", "relative_intensity": null, "raman_active": true, "kinetic_energy": "O 67%, F 18%"}, {"frequency_cm-1": 258, "symmetry": "Bg", "relative_intensity": null, "raman_active": true, "kinetic_energy": "O 99%", "motion": "turns CO₃ groups"}, {"frequency_cm-1": 270, "symmetry": "Bu (⊥ b)", "relative_intensity": 0, "raman_active": false, "kinetic_energy": "O 60%, F 30%"}, {"frequency_cm-1": 273, "symmetry": "Ag", "relative_intensity": null, "raman_active": true, "kinetic_energy": "O 89%", "motion": "turns CO₃ groups"}, {"frequency_cm-1": 285, "symmetry": "Bu (⊥ b)", "relative_intensity": 0, "raman_active": false, "kinetic_energy": "O 73%, F 24%", "motion": "turns CO₃ groups"}, {"frequency_cm-1": 290, "symmetry": "Ag", "relative_intensity": null, "raman_active": true, "kinetic_energy": "O 72%, F 19%"}, {"frequency_cm-1": 303, "symmetry": "Bu (⊥ b)", "relative_intensity": 1, "raman_active": false, "kinetic_energy": "F 54%, O 34%"}, {"frequency_cm-1": 306, "symmetry": "Ag", "relative_intensity": null, "raman_active": true, "kinetic_energy": "F 53%, Ce 21%, O 20%", "motion": "stretches Ce–F"}, {"frequency_cm-1": 676, "symmetry": "Bg", "relative_intensity": null, "raman_active": true, "kinetic_energy": "O 92%", "motion": "bends CO₃ groups"}, {"frequency_cm-1": 676, "symmetry": "Au (∥ b)", "relative_intensity": 0, "raman_active": false, "kinetic_energy": "O 92%", "motion": "bends CO₃ groups"}, {"frequency_cm-1": 680, "symmetry": "Ag", "relative_intensity": null, "raman_active": true, "kinetic_energy": "O 91%", "motion": "bends CO₃ groups"}, {"frequency_cm-1": 684, "symmetry": "Bu (⊥ b)", "relative_intensity": 0, "raman_active": false, "kinetic_energy": "O 92%", "motion": "bends CO₃ groups"}, {"frequency_cm-1": 697, "symmetry": "Au (∥ b)", "relative_intensity": 0, "raman_active": false, "kinetic_energy": "O 92%", "motion": "bends CO₃ groups"}, {"frequency_cm-1": 697, "symmetry": "Bg", "relative_intensity": null, "raman_active": true, "kinetic_energy": "O 92%", "motion": "bends CO₃ groups"}, {"frequency_cm-1": 697, "symmetry": "Ag", "relative_intensity": null, "raman_active": true, "kinetic_energy": "O 93%", "motion": "bends CO₃ groups"}, {"frequency_cm-1": 699, "symmetry": "Bu (⊥ b)", "relative_intensity": 1, "raman_active": false, "kinetic_energy": "O 92%", "motion": "bends CO₃ groups"}, {"frequency_cm-1": 708, "symmetry": "Au (∥ b)", "relative_intensity": 2, "raman_active": false, "kinetic_energy": "O 92%", "motion": "bends CO₃ groups"}, {"frequency_cm-1": 709, "symmetry": "Bg", "relative_intensity": null, "raman_active": true, "kinetic_energy": "O 92%", "motion": "bends CO₃ groups"}, {"frequency_cm-1": 726, "symmetry": "Ag", "relative_intensity": null, "raman_active": true, "kinetic_energy": "O 91%", "motion": "bends CO₃ groups"}, {"frequency_cm-1": 727, "symmetry": "Bu (⊥ b)", "relative_intensity": 0, "raman_active": false, "kinetic_energy": "O 91%", "motion": "bends CO₃ groups"}, {"frequency_cm-1": 855, "symmetry": "Bu (⊥ b)", "relative_intensity": 3, "raman_active": false, "kinetic_energy": "C 79%, O 21%", "motion": "bends CO₃ groups"}, {"frequency_cm-1": 856, "symmetry": "Ag", "relative_intensity": null, "raman_active": true, "kinetic_energy": "C 78%, O 22%", "motion": "bends CO₃ groups"}, {"frequency_cm-1": 860, "symmetry": "Bu (⊥ b)", "relative_intensity": 0, "raman_active": false, "kinetic_energy": "C 78%, O 22%", "motion": "bends CO₃ groups"}, {"frequency_cm-1": 861, "symmetry": "Ag", "relative_intensity": null, "raman_active": true, "kinetic_energy": "C 78%, O 22%", "motion": "bends CO₃ groups"}, {"frequency_cm-1": 867, "symmetry": "Bu (⊥ b)", "relative_intensity": 2, "raman_active": false, "kinetic_energy": "C 79%, O 21%", "motion": "bends CO₃ groups"}, {"frequency_cm-1": 867, "symmetry": "Ag", "relative_intensity": null, "raman_active": true, "kinetic_energy": "C 78%, O 22%", "motion": "bends CO₃ groups"}, {"frequency_cm-1": 1082, "symmetry": "Bu (⊥ b)", "relative_intensity": 0, "raman_active": false, "kinetic_energy": "O 100%", "motion": "stretches C–O symmetrically"}, {"frequency_cm-1": 1082, "symmetry": "Ag", "relative_intensity": null, "raman_active": true, "kinetic_energy": "O 100%", "motion": "stretches C–O symmetrically"}, {"frequency_cm-1": 1092, "symmetry": "Ag", "relative_intensity": null, "raman_active": true, "kinetic_energy": "O 100%", "motion": "stretches C–O symmetrically"}, {"frequency_cm-1": 1092, "symmetry": "Bu (⊥ b)", "relative_intensity": 0, "raman_active": false, "kinetic_energy": "O 100%", "motion": "stretches C–O symmetrically"}, {"frequency_cm-1": 1096, "symmetry": "Bu (⊥ b)", "relative_intensity": 0, "raman_active": false, "kinetic_energy": "O 100%", "motion": "stretches C–O symmetrically"}, {"frequency_cm-1": 1097, "symmetry": "Ag", "relative_intensity": null, "raman_active": true, "kinetic_energy": "O 100%", "motion": "stretches C–O symmetrically"}, {"frequency_cm-1": 1373, "symmetry": "Au (∥ b)", "relative_intensity": 65, "raman_active": false, "kinetic_energy": "C 74%, O 26%", "motion": "stretches C–O antisymmetrically"}, {"frequency_cm-1": 1391, "symmetry": "Bg", "relative_intensity": null, "raman_active": true, "kinetic_energy": "C 74%, O 26%", "motion": "stretches C–O antisymmetrically"}, {"frequency_cm-1": 1427, "symmetry": "Bu (⊥ b)", "relative_intensity": 100, "raman_active": false, "kinetic_energy": "C 73%, O 27%", "motion": "stretches C–O antisymmetrically"}, {"frequency_cm-1": 1429, "symmetry": "Au (∥ b)", "relative_intensity": 28, "raman_active": false, "kinetic_energy": "C 73%, O 27%", "motion": "stretches C–O antisymmetrically"}, {"frequency_cm-1": 1429, "symmetry": "Bg", "relative_intensity": null, "raman_active": true, "kinetic_energy": "C 73%, O 27%", "motion": "stretches C–O antisymmetrically"}, {"frequency_cm-1": 1446, "symmetry": "Ag", "relative_intensity": null, "raman_active": true, "kinetic_energy": "C 72%, O 28%", "motion": "stretches C–O antisymmetrically"}, {"frequency_cm-1": 1474, "symmetry": "Ag", "relative_intensity": null, "raman_active": true, "kinetic_energy": "C 73%, O 27%", "motion": "stretches C–O antisymmetrically"}, {"frequency_cm-1": 1475, "symmetry": "Bu (⊥ b)", "relative_intensity": 27, "raman_active": false, "kinetic_energy": "C 73%, O 27%", "motion": "stretches C–O antisymmetrically"}, {"frequency_cm-1": 1478, "symmetry": "Au (∥ b)", "relative_intensity": 34, "raman_active": false, "kinetic_energy": "C 73%, O 27%", "motion": "stretches C–O antisymmetrically"}, {"frequency_cm-1": 1491, "symmetry": "Bg", "relative_intensity": null, "raman_active": true, "kinetic_energy": "C 73%, O 27%", "motion": "stretches C–O antisymmetrically"}, {"frequency_cm-1": 1498, "symmetry": "Bu (⊥ b)", "relative_intensity": 6, "raman_active": false, "kinetic_energy": "C 72%, O 28%", "motion": "stretches C–O antisymmetrically"}, {"frequency_cm-1": 1509, "symmetry": "Ag", "relative_intensity": null, "raman_active": true, "kinetic_energy": "C 72%, O 28%", "motion": "stretches C–O antisymmetrically"}]}, "structure": {"cell": {"a": 6.635, "b": 5.103, "c": 13.108, "beta": 102.78}, "sites": [["Ba", "2e", 0.2152, 0.25, 0.4254], ["Ba", "2e", 0.2747, 0.25, 0.0841], ["Ce", "2e", 0.2267, 0.25, 0.7391], ["C", "2e", 0.6679, 0.25, 0.3709], ["C", "2e", 0.7463, 0.25, 0.0729], ["C", "2e", 0.7861, 0.25, 0.7735], ["O", "2e", 0.6103, 0.25, 0.7984], ["O", "2e", 0.8082, 0.25, 0.3159], ["O", "2e", 0.8658, 0.25, 0.0092], ["O", "4f", 0.1206, 0.5336, 0.237], ["O", "4f", 0.3212, 0.5315, 0.8976], ["O", "4f", 0.4017, 0.5302, 0.6049], ["F", "2e", 0.983, 0.25, 0.5718]], "relaxed_in": "r²SCAN+U (U = 1 eV on Ce)", "starting_structure": "a measured one from the Crystallography Open Database"}, "ground_state": {"method": "r²SCAN+U", "program": "dft", "energy_above_hull_meV_per_atom": 0, "magnetic_order": "ferromagnetic", "kind_of_order_is_decided_in_this_method": false}, "notes_on_the_results": {"notes": ["The Born charges, as means over directions and each element's atoms, are 2.72 for Ba, 4.21 for Ce, 2.23 for C, −1.67 for O and −1.35 for F. A line's dipole needn't follow from the mean Born charges, since their principal values run from 0.21 to 3.64 for C and from −3.27 to −0.85 for O.", "The remaining notes are on the crystal's structure and ground state.", "The magnetic order is undecided, since the lowest states are too close to rank with confidence."]}, "run_times": {"this_property": ["r²SCAN+U finite-difference Γ-point phonons with their ground state (32 atoms, 36 k-points, spin-polarised): 1.7 h on 16 vCPUs (Intel Xeon).", "r²SCAN+U single point with Berry-phase polarisation, 59 runs (32 atoms, 90 k-points, spin-polarised): 4.4 to 20 min each on 16 vCPUs, summing to 9.6 h.", "HSE06 single point (32 atoms, 12 k-points, spin-polarised): 14 min on 16 vCPUs (Intel Xeon).", "HSE06 DFPT permittivity and Born charges with their ground state (32 atoms, 12 k-points, spin-polarised): 24 min on 32 vCPUs (Intel Xeon).", "Together these used 198 vCPU-hours."]}}